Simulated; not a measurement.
{"formula": "Sr3LaMnCrO8", "space_group": "Amm2", "property": "infrared spectrum", "method": {"name": "r²SCAN+U (U = 1.7 eV on Mn and 1 eV on Cr), from the harmonic vibrations at Γ and the Born charges, with those charges from Berry phases, and with the electronic permittivity in HSE06", "program": "dft", "known_error": "In our tests of r²SCAN on 200 measured infrared and Raman lines of 41 crystals, half of the frequencies were within 1.6% and nine in ten within 7%, soft ones worst, but no intensity was compared with a measurement; none of those tests was on a magnet."}, "notes": ["In our tests HSE06's electronic permittivity was 5% below the measured one in MnO, and 7 to 25% below PBEsol+U's in four oxides.", "By symmetry, the optical modes are 3A2, seen in Raman spectra alone; and 12A1 + 12B1 + 12B2, seen in both Raman and infrared spectra.", "Only a few kinds of bond are examined in naming a mode's motion, so it may also stretch others.", "The lines are at their harmonic, transverse frequencies. Stability away from Γ wasn't calculated. Intensities are areas, averaged over directions and for a mole of the formula as it's written. A relative one has the largest as 100, and is null where symmetry forbids the line. Brackets give the direction of the field that is absorbed. Only the main shares of the kinetic energy are given.", "The remaining notes are on the crystal's structure and ground state.", "In our tests on oxides, the gap in r²SCAN with a U missed measured ones by 0.5 eV on average, and was about as often too wide as too narrow.", "r²SCAN+U can choose the wrong magnetic order, or give one to a crystal that really has none."], "structure": {"cell": {"a": 5.405, "b": 5.415, "c": 12.484}, "sites": [["Sr", "2a", 0, 0, 0], ["Sr", "2a", 0, 0, 0.2856], ["Sr", "2b", 0.5, 0, 0.4975], ["La", "2b", 0.5, 0, 0.7831], ["Mn", "2a", 0, 0, 0.6396], ["Cr", "2b", 0.5, 0, 0.1398], ["O", "2a", 0, 0, 0.4859], ["O", "2a", 0, 0, 0.8005], ["O", "2b", 0.5, 0, 0.3014], ["O", "2b", 0.5, 0, 0.9735], ["O", "8f", 0.2476, 0.2423, 0.6437]], "relaxed_in": "r²SCAN+U (U = 1.7 eV on Mn and 1 eV on Cr)", "starting_structure": "a calculated one from the Materials Project"}, "values": {"infrared_active_lines": 36, "strongest_line_cm-1": 368, "its_intensity_km_per_mol": 2909, "total_intensity_km_per_mol": 14144, "highest_polar_longitudinal_frequency_cm-1": 790, "lines": [{"frequency_cm-1": 93, "symmetry": "B2 (∥ b)", "relative_intensity": 5, "raman_active": true, "kinetic_energy": "La 62%, O 24%"}, {"frequency_cm-1": 100, "symmetry": "B1 (∥ a)", "relative_intensity": 4, "raman_active": true, "kinetic_energy": "La 51%, O 33%"}, {"frequency_cm-1": 129, "symmetry": "B1 (∥ a)", "relative_intensity": 0, "raman_active": true, "kinetic_energy": "Sr 85%"}, {"frequency_cm-1": 133, "symmetry": "B2 (∥ b)", "relative_intensity": 1, "raman_active": true, "kinetic_energy": "Sr 91%"}, {"frequency_cm-1": 137, "symmetry": "B2 (∥ b)", "relative_intensity": 0, "raman_active": true, "kinetic_energy": "Sr 89%"}, {"frequency_cm-1": 145, "symmetry": "A1 (∥ c)", "relative_intensity": 0, "raman_active": true, "kinetic_energy": "Sr 65%, La 33%"}, {"frequency_cm-1": 152, "symmetry": "B1 (∥ a)", "relative_intensity": 2, "raman_active": true, "kinetic_energy": "Sr 91%"}, {"frequency_cm-1": 164, "symmetry": "B1 (∥ a)", "relative_intensity": 3, "raman_active": true, "kinetic_energy": "O 42%, Sr 42%"}, {"frequency_cm-1": 165, "symmetry": "A2", "relative_intensity": null, "raman_active": true, "kinetic_energy": "O 100%"}, {"frequency_cm-1": 171, "symmetry": "B2 (∥ b)", "relative_intensity": 25, "raman_active": true, "kinetic_energy": "Sr 48%, O 33%"}, {"frequency_cm-1": 174, "symmetry": "A1 (∥ c)", "relative_intensity": 0, "raman_active": true, "kinetic_energy": "Sr 88%"}, {"frequency_cm-1": 177, "symmetry": "B1 (∥ a)", "relative_intensity": 23, "raman_active": true, "kinetic_energy": "O 49%, Sr 23%"}, {"frequency_cm-1": 218, "symmetry": "A1 (∥ c)", "relative_intensity": 5, "raman_active": true, "kinetic_energy": "Sr 75%"}, {"frequency_cm-1": 220, "symmetry": "A1 (∥ c)", "relative_intensity": 16, "raman_active": true, "kinetic_energy": "Sr 29%, La 26%, O 20%"}, {"frequency_cm-1": 222, "symmetry": "B2 (∥ b)", "relative_intensity": 0, "raman_active": true, "kinetic_energy": "O 70%"}, {"frequency_cm-1": 242, "symmetry": "B2 (∥ b)", "relative_intensity": 0, "raman_active": true, "kinetic_energy": "O 85%"}, {"frequency_cm-1": 272, "symmetry": "B1 (∥ a)", "relative_intensity": 0, "raman_active": true, "kinetic_energy": "O 96%"}, {"frequency_cm-1": 275, "symmetry": "B2 (∥ b)", "relative_intensity": 0, "raman_active": true, "kinetic_energy": "O 96%"}, {"frequency_cm-1": 293, "symmetry": "B1 (∥ a)", "relative_intensity": 2, "raman_active": true, "kinetic_energy": "O 89%"}, {"frequency_cm-1": 296, "symmetry": "B1 (∥ a)", "relative_intensity": 1, "raman_active": true, "kinetic_energy": "O 77%, Cr 20%"}, {"frequency_cm-1": 297, "symmetry": "A1 (∥ c)", "relative_intensity": 5, "raman_active": true, "kinetic_energy": "Cr 64%, Mn 23%"}, {"frequency_cm-1": 297, "symmetry": "B2 (∥ b)", "relative_intensity": 3, "raman_active": true, "kinetic_energy": "O 89%"}, {"frequency_cm-1": 330, "symmetry": "A2", "relative_intensity": null, "raman_active": true, "kinetic_energy": "O 100%"}, {"frequency_cm-1": 368, "symmetry": "A1 (∥ c)", "relative_intensity": 100, "raman_active": true, "kinetic_energy": "O 64%, Mn 28%", "motion": "stretches Cr–O and Mn–O"}, {"frequency_cm-1": 376, "symmetry": "B1 (∥ a)", "relative_intensity": 59, "raman_active": true, "kinetic_energy": "O 65%, Cr 26%"}, {"frequency_cm-1": 376, "symmetry": "B2 (∥ b)", "relative_intensity": 49, "raman_active": true, "kinetic_energy": "O 54%, Cr 44%"}, {"frequency_cm-1": 393, "symmetry": "B1 (∥ a)", "relative_intensity": 2, "raman_active": true, "kinetic_energy": "O 96%"}, {"frequency_cm-1": 401, "symmetry": "B2 (∥ b)", "relative_intensity": 0, "raman_active": true, "kinetic_energy": "O 99%"}, {"frequency_cm-1": 426, "symmetry": "A1 (∥ c)", "relative_intensity": 3, "raman_active": true, "kinetic_energy": "O 91%", "motion": "stretches Mn–O"}, {"frequency_cm-1": 448, "symmetry": "B1 (∥ a)", "relative_intensity": 4, "raman_active": true, "kinetic_energy": "Mn 50%, Cr 23%, O 23%"}, {"frequency_cm-1": 448, "symmetry": "B2 (∥ b)", "relative_intensity": 6, "raman_active": true, "kinetic_energy": "Mn 51%, O 26%, Cr 21%"}, {"frequency_cm-1": 453, "symmetry": "A1 (∥ c)", "relative_intensity": 3, "raman_active": true, "kinetic_energy": "O 94%"}, {"frequency_cm-1": 480, "symmetry": "A1 (∥ c)", "relative_intensity": 10, "raman_active": true, "kinetic_energy": "O 98%"}, {"frequency_cm-1": 499, "symmetry": "A1 (∥ c)", "relative_intensity": 1, "raman_active": true, "kinetic_energy": "O 96%"}, {"frequency_cm-1": 529, "symmetry": "A1 (∥ c)", "relative_intensity": 1, "raman_active": true, "kinetic_energy": "O 97%"}, {"frequency_cm-1": 591, "symmetry": "B2 (∥ b)", "relative_intensity": 76, "raman_active": true, "kinetic_energy": "O 90%", "motion": "stretches Mn–O and Cr–O"}, {"frequency_cm-1": 592, "symmetry": "B1 (∥ a)", "relative_intensity": 76, "raman_active": true, "kinetic_energy": "O 90%", "motion": "stretches Mn–O and Cr–O"}, {"frequency_cm-1": 645, "symmetry": "A2", "relative_intensity": null, "raman_active": true, "kinetic_energy": "O 100%", "motion": "stretches Mn–O and Cr–O"}, {"frequency_cm-1": 790, "symmetry": "A1 (∥ c)", "relative_intensity": 0, "raman_active": true, "kinetic_energy": "O 100%", "motion": "stretches Mn–O and Cr–O"}]}, "ground_state": {"method": "r²SCAN+U", "program": "dft", "energy_above_hull_meV_per_atom": 0, "magnetic_order": "ferrimagnetic"}, "notes_on_the_results": {"notes": ["The Born charges, as means over directions and each element's atoms, are 2.51 for Sr, 4.11 for La, 4.69 for Mn, 3.85 for Cr and −2.52 for O. A line's dipole needn't follow from the mean Born charges, since their principal values run from 3.63 to 5.49 for Mn and from −4.52 to −1.40 for O."]}, "run_times": {"this_property": ["r²SCAN+U finite-difference Γ-point phonons with their ground state (14 atoms, 96 k-points, spin-polarised): 4.8 min on 16 vCPUs (AMD EPYC).", "r²SCAN+U single point with Berry-phase polarisation, 37 runs (14 atoms, 6×6×6 k-mesh, spin-polarised): 12 to 37 s each on 16 vCPUs (AMD EPYC), summing to 14 min.", "HSE06 single point (14 atoms, 36 k-points, spin-polarised): 43 s on 16 vCPUs (AMD EPYC).", "HSE06 DFPT permittivity and Born charges with their ground state (14 atoms, 36 k-points, further k-points of its own for the field's response, spin-polarised): 2.8 min on 32 vCPUs (AMD EPYC).", "Together these used 6.8 vCPU-hours."]}}